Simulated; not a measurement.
{"formula": "FeS2", "space_group": "Pa-3", "property": "electronic permittivity and Born charges", "method": {"name": "HSE06 perturbation theory, with the ions held, on the structure from r²SCAN", "program": "dft", "known_error": "In our tests of HSE06 on 19 crystals without moments, the electronic permittivity was typically 2% from the measured one, and at worst 35% too low."}, "notes": ["The indices and the reflectance, at normal incidence, hold well below the gap and above the vibrations, and the polarisability is by Clausius and Mossotti's relation.", "Tensors have x along a and y in the plane of a and b, and a Born tensor is that of the atom at its site's listed position, with a row for each direction of the field.", "The structure's stability wasn't tested in HSE06.", "The remaining notes are on the crystal's structure and ground state.", "A real form can lie above another if it is made at high pressure or temperature. DFT can also misrank two forms, as r²SCAN puts rutile above anatase, and hcp Co above bcc."], "caution": "Some of these results are doubtful; see the notes after them.", "values": {"electronic_permittivity": 9.97, "refractive_index": 3.16, "principal_refractive_indices": [3.157, 3.157, 3.157], "birefringence": 0.0, "reflectance_below_the_gap": 0.269, "electronic_polarisability_Å3_per_formula_unit": 7.05, "electronic_permittivity_tensor": [[9.97, 0, 0], [0, 9.97, 0], [0, 0, 9.97]], "born_charges_e": [{"site": "Fe", "mean": -1.97, "tensor": [[-1.97, -0.35, -0.06], [-0.06, -1.97, -0.35], [-0.35, -0.06, -1.97]]}, {"site": "S", "mean": 0.99, "tensor": [[0.99, 0.27, 0.14], [0.14, 0.99, 0.27], [0.27, 0.14, 0.99]]}]}, "measured": ["Measured: electronic permittivity 19.8 (298 K).", "Measured: electronic permittivity 21.32 (infrared reflectivity oscillator fit).", "Measured: refractive index 3.07.", "Measured: refractive index 2.6 (at 550 nm)."], "structure": {"cell": {"a": 5.403}, "sites": [["Fe", "4a", 0, 0, 0], ["S", "8c", 0.385, 0.385, 0.385]], "relaxed_in": "r²SCAN", "starting_structure": "a measured one from the Crystallography Open Database"}, "ground_state": {"method": "r²SCAN", "program": "dft", "energy_above_hull_meV_per_atom": 11, "magnetic_order": "none"}, "notes_on_the_results": {"notes": ["Where the gap without exact exchange is narrow or closed, as it is here, HSE06's electronic permittivity can be far off.", "The remaining notes are on the crystal's structure and ground state.", "The crystal lies 11 meV per atom above another structure of this formula, a measured one (COD 9013067) in space group Pnnm.", "At its size, the gap in r²SCAN is typically 20 to 40% too narrow, by our tests, and can be under half the real one."]}, "run_times": {"this_property": ["HSE06 single point (12 atoms, 54 k-points): 12 s on 16 vCPUs (AMD EPYC).", "HSE06 DFPT permittivity and Born charges with their ground state (12 atoms, 54 k-points): 1.9 min on 16 vCPUs (AMD EPYC).", "Together these used 34 vCPU-minutes."]}}